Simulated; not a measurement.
{"material": "amorphous SiO₂/largely crystalline HfO₂ with an oxide layer of Al", "family": "dipole layers between amorphous silica and largely crystalline hafnia", "design": {"dopant": "Al", "codopant": null, "share": 50}, "added_cations_1e14_per_cm2": {"Al": 7.26}, "method": "Learned potentials made this structure. NEP89 quenched the two films, and PET-MAD relaxed them, and then, with every mass set to 25 u, melted the middle of the stack at 5000 K, held it at 3200 K for 4.5 ps, cooled it to 1400 K in 9 ps and then to 100 K, and relaxed it. r²SCAN at 500 eV (PAW, Γ point, dipole correction) then relaxed it for up to 12 steps, towards 0.12 eV/Å. Atoms tagged 0 stayed where the potentials put them, and those tagged 2 moved as one body. The undoped stacks' and crystalline oxides' values were calculated beforehand in the DFT code, with the same PAW files. A threshold shift is the vacuum step of a blank, which is the same stack with a layer of HfO₂, less this stack's.", "check_against_measurements": "This method missed its check: for six elements, differences between mean shifts were 0.32 V off, where 0.25 was allowed and predicting no change gives 0.44. That supports a large change's direction, and not its size. The other quantities are unchecked. Measured with Al alone, in other stacks: +40 mV for each 10¹⁴/cm² (Suarez-Segovia et al., IEEE Electron Device Letters), and +0.12 V for 0.56 nm of its oxide (Zheng et al., IEEE Transactions on Electron Devices, 2022).", "limits": "There is no silicon channel, gate metal or fixed charge, and the layer was put at the interface by hand. The potentials have no explicit long-range electrostatics. PET-MAD's energies favour large dipoles more than r²SCAN's do, so it probably exaggerates differences between layers. The slab's free faces can set its gap. The melt's height is fixed by an assumed volume for each oxide, which the added thickness mostly repeats.", "note": "This is one small glass. Its step scatters from glass to glass by 0.6 to 1.2 V, depending on the layer, so only the mean of many is a prediction. A state's shares are as the DFT code divides it among the atoms, and another division would give other shares.", "zero_of_the_shifts": "The blank only adds HfO₂ to HfO₂, which should shift nothing, yet its vacuum step lies 0.26 ± 0.05 V from that of the stack with no layer, for an unknown cause. So the zero of these shifts is unsure by about that much, and those from the blank were mostly more negative than the measured ones.", "threshold_shift_of_all_cells_V": {"mean": 0.183, "standard_error": 0.08, "cells": 128, "mean_from_the_stack_with_no_layer": 0.448}, "r2SCAN": {"vacuum_step_hafnia_less_silica_eV": -1.792, "slab_gap_eV": 3.882, "highest_filled_state_shares": {"O": 0.94, "Si": 0.0, "Hf": 0.04, "Al": 0.01}, "lowest_empty_state_shares": {"O": 0.45, "Si": 0.0, "Hf": 0.55, "Al": 0.0}, "threshold_shift_V": -0.132, "largest_force_left_eV_per_angstrom": 0.108, "dopants": {"Al": {"effective_coordination_number": 3.92, "oxygen_bond_angstrom": 1.762, "share_of_its_oxygens_on_Si": 0.46, "share_of_its_oxygens_on_Hf": 0.58}}, "Si_O_Si_bridges": 43, "oxygens_on_one_Si": 10, "O_O_bonds": 0}, "structure_from_the_learned_potentials": {"cell_angstrom": [10.5, 10.5, 28.0], "elements": "O O O O O Si O Si O O O O Si O Si O Si O Si O O O O Si O Si Si Si O Si O O O Si O Si Si O Si Si O O Si O O Si O Si O O O O O O O Si Si O O O O Si O O O O O O Si O O Si O O O O Hf O Hf Hf Hf Hf O O O O O O O Hf O O O O O O Hf O Hf Hf O O O O O O Hf O O O O Hf O Hf O O O Hf O Hf O O O O Hf O O O O O Hf Hf Hf O O Hf Hf O O Hf O Hf Hf Hf O Al Al O Al O O O O O Al Al Al O O Al O O O Al", "tags": "11101000101010011001111111101001000111111101001000110011101000000100001011211122222121222121112122121111212211212121222222112212221211111211211211111111111111111111", "positions_angstrom": [[3.387, 1.956, 9.842], [2.177, 7.749, 9.713], [5.596, 6.271, 11.049], [7.817, 4.798, 7.851], [9.658, 4.595, 12.581], [1.522, 1.25, 6.1], [5.402, 3.393, 7.594], [4.64, 0.647, 6.231], [6.893, 10.133, 13.007], [2.52, 8.545, 5.28], [4.01, 4.716, 9.639], [1.077, 5.396, 6.581], [4.303, 0.7, 9.344], [9.558, 6.74, 7.812], [8.636, 4.002, 6.695], [9.614, 0.941, 9.263], [2.859, 5.746, 13.759], [3.071, 0.876, 5.986], [10.462, 2.067, 8.453], [6.57, 8.621, 11.027], [1.874, 8.472, 12.204], [7.529, 6.89, 9.339], [4.508, 9.293, 12.686], [9.493, 5.699, 11.458], [1.145, 0.786, 11.032], [1.086, 8.017, 10.913], [5.702, 9.755, 11.754], [1.106, 8.886, 5.997], [1.286, 5.956, 13.815], [4.436, 5.568, 5.599], [0.708, 10.421, 5.537], [0.853, 2.872, 9.637], [4.964, 9.688, 5.598], [10.241, 6.297, 6.393], [1.336, 2.779, 5.494], [8.092, 0.892, 12.966], [4.556, 5.054, 11.13], [9.052, 0.499, 11.746], [5.895, 3.105, 12.971], [10.188, 0.199, 10.625], [3.466, 5.516, 12.247], [9.263, 5.014, 9.998], [2.011, 4.146, 6.127], [10.438, 9.114, 10.45], [1.316, 8.785, 7.624], [4.153, 4.334, 8.079], [2.31, 2.806, 12.116], [5.995, 3.208, 6.07], [0.04, 7.7, 5.615], [4.352, 5.691, 7.22], [0.248, 6.676, 11.23], [8.836, 0.948, 14.356], [7.597, 3.036, 5.964], [9.241, 5.176, 5.725], [3.178, 10.053, 9.313], [1.941, 2.171, 10.667], [6.957, 7.078, 10.822], [9.753, 3.099, 7.436], [8.127, 6.58, 11.846], [5.626, 4.54, 5.205], [3.855, 8.33, 7.519], [4.02, 8.399, 5.889], [4.667, 7.1, 5.153], [5.421, 1.825, 5.466], [1.115, 1.322, 7.645], [5.352, 0.35, 10.592], [2.792, 3.655, 7.48], [5.012, 0.698, 7.815], [2.661, 8.774, 8.541], [3.067, 4.83, 5.085], [7.185, 2.188, 12.662], [8.626, 5.834, 8.78], [8.095, 0.503, 17.154], [7.261, 4.603, 16.252], [2.253, 2.089, 22.914], [0.154, 7.368, 16.559], [5.237, 3.733, 16.016], [4.704, 2.35, 13.76], [7.503, 8.487, 22.487], [2.251, 5.901, 21.392], [0.502, 8.488, 22.49], [0.503, 3.237, 22.489], [7.503, 7.014, 21.099], [9.605, 0.947, 19.341], [0.502, 9.739, 20.905], [1.589, 8.387, 18.341], [0.503, 1.766, 21.099], [5.754, 7.342, 22.913], [0.503, 4.488, 20.906], [4.023, 9.8, 18.695], [9.25, 9.781, 22.86], [2.217, 5.947, 16.903], [2.249, 5.904, 19.352], [9.554, 8.694, 18.812], [9.251, 2.089, 22.913], [0.307, 10.44, 16.476], [4.003, 8.487, 22.49], [7.501, 1.764, 21.099], [6.827, 1.707, 17.986], [5.752, 5.9, 21.391], [9.043, 6.044, 14.782], [8.408, 3.157, 18.531], [5.85, 3.697, 18.2], [5.023, 5.787, 16.569], [2.252, 7.34, 22.915], [3.946, 7.8, 17.68], [5.751, 0.651, 21.388], [9.252, 7.34, 22.914], [5.879, 1.935, 16.316], [3.225, 4.352, 14.597], [4.0, 4.487, 20.908], [2.269, 7.94, 16.395], [7.502, 9.738, 20.903], [0.502, 6.612, 18.486], [4.0, 9.737, 20.906], [6.684, 7.153, 14.707], [2.25, 9.782, 22.863], [2.252, 0.652, 21.39], [0.503, 7.015, 21.1], [9.252, 0.652, 21.388], [5.752, 2.091, 22.914], [5.752, 4.532, 22.865], [6.108, 8.804, 18.451], [9.028, 6.125, 19.282], [7.502, 3.236, 22.49], [4.002, 1.765, 21.1], [2.182, 9.368, 14.788], [4.002, 7.013, 21.103], [7.5, 4.488, 20.906], [2.249, 4.532, 22.866], [7.42, 4.922, 18.238], [9.252, 5.901, 21.39], [7.771, 8.041, 19.188], [0.248, 4.606, 17.988], [6.257, 4.33, 14.009], [1.571, 3.758, 16.58], [3.962, 5.458, 18.29], [9.252, 4.53, 22.862], [2.306, 0.312, 19.356], [10.312, 2.948, 19.14], [5.753, 9.782, 22.862], [0.512, 10.179, 18.574], [5.775, 7.697, 16.709], [4.002, 3.236, 22.49], [5.37, 3.729, 11.586], [6.889, 8.924, 14.456], [1.962, 0.337, 15.77], [2.259, 1.922, 15.147], [10.361, 5.027, 14.101], [1.007, 2.195, 17.83], [5.653, 9.281, 15.607], [0.254, 3.791, 15.2], [5.938, 6.11, 19.191], [8.545, 8.966, 15.222], [9.114, 0.083, 15.836], [2.971, 2.727, 13.738], [3.049, 8.659, 13.413], [7.776, 7.096, 17.254], [3.544, 3.747, 17.275], [7.356, 5.519, 14.717], [3.028, 10.144, 17.003], [3.422, 7.161, 14.418], [5.486, 0.686, 19.14], [9.042, 7.41, 15.91]]}, "structure_after_r2SCAN": {"cell_angstrom": [10.5, 10.5, 28.0], "elements": "O O O O O Si O Si O O O O Si O Si O Si O Si O O O O Si O Si Si Si O Si O O O Si O Si Si O Si Si O O Si O O Si O Si O O O O O O O Si Si O O O O Si O O O O O O Si O O Si O O O O Hf O Hf Hf Hf Hf O O O O O O O Hf O O O O O O Hf O Hf Hf O O O O O O Hf O O O O Hf O Hf O O O Hf O Hf O O O O Hf O O O O O Hf Hf Hf O O Hf Hf O O Hf O Hf Hf Hf O Al Al O Al O O O O O Al Al Al O O Al O O O Al", "tags": "11101000101010011001111111101001000111111101001000110011101000000100001011211122222121222121112122121111212211212121222222112212221211111211211211111111111111111111", "positions_angstrom": [[3.405, 1.971, 9.775], [2.168, 7.711, 9.673], [5.521, 6.485, 10.911], [7.817, 4.798, 7.851], [9.702, 4.578, 12.535], [1.522, 1.25, 6.1], [5.402, 3.393, 7.594], [4.64, 0.647, 6.231], [6.947, 10.34, 12.921], [2.52, 8.545, 5.28], [3.953, 4.766, 9.607], [1.077, 5.396, 6.581], [4.314, 0.704, 9.316], [9.558, 6.74, 7.812], [8.636, 4.002, 6.695], [9.618, 0.943, 9.251], [2.935, 5.855, 13.65], [3.071, 0.876, 5.986], [10.462, 2.067, 8.453], [6.751, 8.714, 11.047], [1.9, 8.49, 12.116], [7.573, 6.929, 9.333], [4.596, 9.382, 12.544], [9.476, 5.68, 11.425], [1.208, 0.808, 10.983], [1.077, 8.013, 10.858], [5.818, 9.864, 11.672], [1.106, 8.886, 5.997], [1.369, 6.042, 13.693], [4.436, 5.568, 5.599], [0.708, 10.421, 5.537], [0.855, 2.895, 9.61], [4.964, 9.688, 5.598], [10.241, 6.297, 6.393], [1.336, 2.779, 5.494], [8.17, 1.069, 12.863], [4.589, 5.185, 11.022], [9.157, 0.529, 11.738], [6.044, 3.284, 12.776], [10.249, 0.218, 10.589], [3.506, 5.579, 12.149], [9.257, 4.988, 9.976], [2.011, 4.146, 6.127], [10.468, 9.138, 10.39], [1.316, 8.785, 7.624], [4.153, 4.334, 8.079], [2.382, 2.884, 12.013], [5.995, 3.208, 6.07], [0.04, 7.7, 5.615], [4.352, 5.691, 7.22], [0.179, 6.719, 11.203], [8.866, 1.2, 14.27], [7.597, 3.036, 5.964], [9.241, 5.176, 5.725], [3.214, 10.029, 9.342], [1.974, 2.206, 10.603], [6.975, 7.144, 10.797], [9.753, 3.099, 7.436], [8.058, 6.48, 11.839], [5.626, 4.54, 5.205], [3.855, 8.33, 7.519], [4.02, 8.399, 5.889], [4.667, 7.1, 5.153], [5.421, 1.825, 5.466], [1.115, 1.322, 7.645], [5.442, 0.422, 10.499], [2.792, 3.655, 7.48], [5.012, 0.698, 7.815], [2.661, 8.774, 8.541], [3.067, 4.83, 5.085], [7.314, 2.357, 12.427], [8.626, 5.834, 8.78], [8.284, 0.536, 17.005], [7.455, 4.805, 15.998], [2.497, 2.26, 22.638], [0.365, 7.538, 16.335], [5.466, 3.874, 15.816], [4.865, 2.535, 13.585], [7.747, 8.658, 22.211], [2.495, 6.072, 21.116], [0.746, 8.659, 22.214], [0.747, 3.408, 22.213], [7.747, 7.185, 20.823], [9.843, 1.11, 19.078], [0.746, 9.91, 20.629], [1.81, 8.53, 18.13], [0.747, 1.936, 20.823], [5.997, 7.513, 22.637], [0.747, 4.659, 20.63], [4.264, 9.948, 18.441], [9.494, 9.952, 22.584], [2.428, 6.092, 16.67], [2.482, 6.059, 19.1], [9.798, 8.84, 18.595], [9.495, 2.26, 22.637], [0.477, 10.615, 16.251], [4.247, 8.658, 22.214], [7.745, 1.935, 20.823], [7.091, 1.857, 17.762], [5.996, 6.071, 21.115], [9.205, 6.222, 14.577], [8.659, 3.306, 18.228], [6.104, 3.846, 17.967], [5.203, 5.921, 16.337], [2.496, 7.511, 22.639], [4.149, 7.948, 17.465], [5.995, 0.822, 21.113], [9.496, 7.511, 22.638], [6.208, 2.103, 16.059], [3.322, 4.47, 14.482], [4.244, 4.658, 20.632], [2.47, 8.086, 16.182], [7.746, 9.909, 20.627], [0.722, 6.769, 18.254], [4.244, 9.908, 20.63], [6.818, 7.342, 14.477], [2.494, 9.953, 22.587], [2.495, 0.823, 21.114], [0.746, 7.186, 20.824], [9.496, 0.823, 21.112], [5.996, 2.262, 22.638], [5.995, 4.703, 22.589], [6.294, 8.949, 18.259], [9.252, 6.275, 19.013], [7.746, 3.407, 22.214], [4.246, 1.936, 20.824], [2.328, 9.517, 14.585], [4.246, 7.184, 20.827], [7.744, 4.658, 20.63], [2.493, 4.702, 22.59], [7.666, 5.071, 17.976], [9.496, 6.072, 21.114], [8.001, 8.222, 18.928], [0.489, 4.759, 17.762], [6.408, 4.511, 13.795], [1.812, 3.916, 16.354], [4.189, 5.588, 18.076], [9.496, 4.701, 22.587], [2.554, 0.482, 19.105], [10.565, 3.103, 18.884], [5.997, 9.953, 22.586], [0.762, 10.328, 18.337], [5.971, 7.817, 16.522], [4.246, 3.407, 22.214], [5.514, 3.911, 11.4], [7.045, 9.104, 14.31], [2.131, 0.478, 15.564], [2.455, 2.063, 14.986], [10.468, 5.095, 13.995], [1.272, 2.342, 17.613], [5.826, 9.441, 15.48], [0.387, 3.868, 15.08], [6.176, 6.266, 18.924], [8.742, 9.135, 14.968], [9.285, 0.23, 15.648], [3.127, 2.862, 13.581], [3.136, 8.752, 13.232], [8.003, 7.301, 17.004], [3.783, 3.868, 17.095], [7.513, 5.725, 14.448], [3.194, 10.272, 16.781], [3.519, 7.278, 14.256], [5.718, 0.861, 18.884], [9.263, 7.593, 15.676]]}, "run_times": ["melt and quench of 2 cells with the learned potential PET-MAD, 64 runs (164 atoms): 2,243 to 5,578 s each on 4 vCPUs (AMD EPYC, Intel Xeon).", "r²SCAN relaxation, 128 runs (164 atoms): 92 to 671 s each on 16 vCPUs (AMD EPYC, Intel Xeon).", "HSE06 single point, 4 runs (164 atoms): 344 to 856 s each on 16 vCPUs (AMD EPYC, Intel Xeon)."]}